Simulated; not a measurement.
{"formula": "Pt4Cu5Ge", "space_group": "P-1", "property": "orbital make-up of the electronic states", "method": {"name": "r²SCAN, with Löwdin's projections of the states", "program": "our DFT code", "known_error": "In our tests on 61 crystals, our DFT code and VASP agreed within 0.05 eV on a centre and 1 point on a share nine times in ten, but another choice of orbitals often changes a share by 10 to 60% of itself, and typically moves a centre by 0.1 eV, or by 0.3 for an early metal's d and 0.7 for a metal's p."}, "notes": ["Our DFT code projects the states on free atoms' orbitals, made orthogonal by Löwdin's method, and our own script averages over energy, so counts and shares are approximate.", "A shell's centre is the mean energy of the middle 80% of its filled states, over all its element's atoms, and its marks are the means around their 10% and 90% points. Its count includes its share of the bonds, so a formally empty shell has one too.", "Energies are from the Fermi level, and states are counted down to −12 eV, or −17 for Ge 4s and Ge 4p. A shell may have gaps between its marks, so its centre is a mean and needn't be a level. Weight in a distant band can pull a mark far out, and the centre too.", "Densities of states are of both spins, and are converged to about 5%, except beside narrow peaks and in dips. Those at the Fermi level are averaged over about 0.1 eV, so beside a steep edge they take in its tail.", "The rest of the states lies in shells that aren't named, such as most elements' outer s, or in no orbital, as between the atoms. Most metals' empty p shells aren't projected on, so their neighbours' counts and shares take in part of that weight.", "These states are calculated without spin–orbit coupling, which would split Pt 5d."], "structure": {"cell": {"a": 4.454, "b": 5.304, "c": 6.107, "alpha": 75.86, "beta": 74.29, "gamma": 79.17}, "sites": [["Pt", "2i", 0.1804, 0.789, 0.6139], ["Pt", "2i", 0.3774, 0.6044, 0.1973], ["Cu", "1a", 0, 0, 0], ["Cu", "2i", 0.2196, 0.2825, 0.5989], ["Cu", "2i", 0.4144, 0.0839, 0.2031], ["Ge", "1c", 0, 0.5, 0]], "relaxed_in": "r²SCAN", "starting_structure": "a calculated one from the Alexandria database"}, "values": {"filled_shells": {"Pt 5d": {"electrons_per_atom": 9.1, "centre_eV": -3.48, "lower_mark_eV": -5.8, "upper_mark_eV": -1.1}, "Cu 3d": {"electrons_per_atom": 9.8, "centre_eV": -2.64, "lower_mark_eV": -4.5, "upper_mark_eV": -1.3}, "Ge 4s": {"electrons_per_atom": 1.5, "centre_eV": -9.81, "lower_mark_eV": -11.5, "upper_mark_eV": -2.4}, "Ge 4p": {"electrons_per_atom": 2.9, "centre_eV": -5.2, "lower_mark_eV": -7.6, "upper_mark_eV": -1.4}}, "states_at_the_fermi_level_per_eV_per_atom": 0.28, "mean_states_per_eV_per_atom_in_ranges_from_the_fermi_level": {"−1.5 to 0 eV": 0.99, "−0.3 to 0 eV": 0.32, "0 to 0.3 eV": 0.29, "0 to 1.5 eV": 0.29}, "shares_at_the_fermi_level_percent": {"Pt 5d": 35, "Cu 3d": 23, "Ge 4p": 9, "Ge 4s": 2, "the rest": 30}, "states_at_the_fermi_level_per_eV_per_atom_of_its_element": {"Pt 5d": 0.24, "Cu 3d": 0.13, "Ge 4s": 0.07, "Ge 4p": 0.27}}, "ground_state": {"method": "r²SCAN", "program": "our DFT code", "energy_above_hull_meV_per_atom": 6, "magnetic_order": "none"}, "notes_on_the_results": {"notes": ["Within 1.5 eV of the Fermi level the density of states, per eV and atom and averaged over about 0.1 eV, is highest (2.10) at the lower end of that range. Within 1.5 eV of the Fermi level it is lowest (0.23) at +0.50 eV."]}, "run_times": {"this_property": ["Our DFT code, r²SCAN single point with density of states (10 atoms, 336 k-points, 2,496-point k-mesh for the density of states): 87 s on 16 vCPUs (AMD EPYC)."]}}